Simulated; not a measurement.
{"property": "core-level binding energies and their shifts (XPS)", "molecule": "Si(OEt)4", "molecule_name": "tetraethoxysilane", "structure_from": "One conformer of a single free molecule, which r²SCAN+rVV10 in our DFT code relaxed from the learned potential OrbMol's. Some such vapours are largely dimers, and some of these compounds may never have been made.", "series": ["Core levels of the compounds SiX4, as free molecules, changing the ligands", "Core levels of the compounds M(OEt)4, as free molecules, changing the central atom M"], "definition": "A binding energy is the energy that takes one electron out of that atom's core shell, with the other electrons relaxed and the nuclei held, as in the main line of an X-ray photoelectron spectrum (XPS). It counts from the vacuum level. A shift is this line less the other, so that a positive one is a higher binding energy. Its initial-state part is the change in the depth of the shell's Kohn–Sham level without a hole, and its final-state part is the rest, which is negative where the hole is better screened. Satellites, multiplets and vibrations are left out.", "method": "Plane-wave PAW DFT in VASP 6.6.1, in r²SCAN, HSE06, RPBE and PBEsol, all on that one structure, with a cutoff of 450 eV, real-space projectors, Gaussian smearing of 0.05 eV and a cube 18 Å wide, with the Coulomb kernel cut off. The PAW files are Si_GW, C, O and H. Each energy is the difference of two self-consistent total energies, with and without the hole (ΔSCF). The hole is spherical and has no spin, and the rest of the core is frozen. The runs have no spin. The electron leaves the molecule. With a hole the bands' fillings are held, with few or no empty bands, so VASP's warnings of too few bands and of their order are expected. The energy is minimised until a step gains under 3 meV, or for at most 40 steps (twice, if those still gain over 30), in PBEsol from the ground state's orbitals, and then in each other functional from the last one's. That aims at the state which grows out of the ground state, though where the hole pulls an empty level down, electrons can drift into it. Charges are Bader's, from critic2, and count the hole's own. They're only a rough guide to a shift, since a hole makes its atom's basin swell, and the border between two atoms of one element moves easily.", "scale": "The calculation gives only differences, so each functional is made to match one measured line of each element, which no shift depends on: Si 2p3/2 at 107.1 eV in SiH4 gas (our estimate from the 107.3 eV that Ozaki et al., 2016 give for Si 2p, which we take for the doublet's centre); C 1s at 290.84 eV in CH4 gas (as given by Wang and Chong, 2025); O 1s at 539.9 eV in H2O gas (as given by Ozaki et al., 2016).", "known_errors": "Our lab check was on free molecules. r²SCAN missed 90 measured shifts between two gases or two atoms of one by 0.14 eV on average, or 7% of their mean size (HSE06 by 0.16 eV, RPBE by 0.21 eV and PBEsol by 0.17 eV), and by 0.8 at most, and had the right sign in 86 of the 86 of 0.2 eV or more. That met our own marks. On the molecules by which we chose the PAW files, r²SCAN's shifts differed on average from those of all-electron PySCF, whose whole core relaxes, by 0.18 eV for Si (7%; 6 molecules; 0.11 eV in the final-state part alone), 0.05 eV for C (1%; 10 molecules; 0.03 eV in the final-state part alone) and 0.03 eV for O (2%; 8 molecules; 0.05 eV in the final-state part alone). A line also depends on its structure: bonds 0.02 Å shorter moved one molecule's Hf 4f by 0.22 eV.", "lines": [{"line": "Si 2p3/2", "atom": "Si1", "which_is": "Si bonded to 4 O", "atoms_like_it_with_itself": 1, "bond_lengths_ang": {"O": [1.62, 1.63, 1.63, 1.63]}, "binding_energy_eV": {"r²SCAN": 107.5, "HSE06": 107.55, "RPBE": 107.31, "PBEsol": 107.36}, "shifts": [{"from": "free SiH4's Si bonded to 4 H", "eV": {"r²SCAN": 0.4, "HSE06": 0.45, "RPBE": 0.21, "PBEsol": 0.26}, "initial-state_part_in_r²SCAN_eV": 0.64, "final-state_part_in_r²SCAN_eV": -0.24}], "in_r²SCAN": {"bader_charge_without_and_with_the_hole_e": [3.19, 3.41]}}, {"line": "C 1s", "atom": "C2", "which_is": "C bonded to 3 H and C", "atoms_like_it_with_itself": 4, "bond_lengths_ang": {"H": [1.09, 1.09, 1.09], "C": [1.51]}, "binding_energy_eV": {"r²SCAN": 290.43, "HSE06": 290.44, "RPBE": 290.38, "PBEsol": 290.44}, "shifts": [{"from": "free CH4's C bonded to 4 H", "eV": {"r²SCAN": -0.41, "HSE06": -0.4, "RPBE": -0.46, "PBEsol": -0.4}, "initial-state_part_in_r²SCAN_eV": 0.22, "final-state_part_in_r²SCAN_eV": -0.63}], "in_r²SCAN": {"bader_charge_without_and_with_the_hole_e": [-0.02, -1.1]}}, {"line": "C 1s", "atom": "C3", "which_is": "C bonded to 2 H, O and C", "atoms_like_it_with_itself": 4, "bond_lengths_ang": {"H": [1.09, 1.09], "O": [1.43], "C": [1.51]}, "binding_energy_eV": {"r²SCAN": 292.0, "HSE06": 292.04, "RPBE": 291.88, "PBEsol": 291.99}, "shifts": [{"from": "free CH4's C bonded to 4 H", "eV": {"r²SCAN": 1.16, "HSE06": 1.2, "RPBE": 1.04, "PBEsol": 1.15}, "initial-state_part_in_r²SCAN_eV": 1.86, "final-state_part_in_r²SCAN_eV": -0.7}], "in_r²SCAN": {"bader_charge_without_and_with_the_hole_e": [0.56, -0.56]}}, {"line": "O 1s", "atom": "O4", "which_is": "O bonded to C and Si", "atoms_like_it_with_itself": 4, "bond_lengths_ang": {"C": [1.43], "Si": [1.63]}, "binding_energy_eV": {"r²SCAN": 537.56, "HSE06": 537.54, "RPBE": 537.43, "PBEsol": 537.66}, "shifts": [{"from": "free H2O's O bonded to 2 H", "eV": {"r²SCAN": -2.34, "HSE06": -2.36, "RPBE": -2.47, "PBEsol": -2.24}, "initial-state_part_in_r²SCAN_eV": -0.45, "final-state_part_in_r²SCAN_eV": -1.89}], "in_r²SCAN": {"bader_charge_without_and_with_the_hole_e": [-1.4, -0.78]}}], "agreement_of_the_functionals": {"shifts_whose_sign_they_agree_on": 4, "shifts_whose_sign_they_disagree_on": 0, "their_mean_span": "0.18 eV, or 16% of the shifts' mean size"}, "structure": {"about": "In Å. The atoms with lines are numbered.", "atoms": ["Si1 0.00 0.00 0.00", "C2 2.09 -2.56 -0.67", "C3 2.36 -1.33 0.17", "O4 1.16 -0.83 0.77", "C -1.72 -2.89 0.29", "C -2.16 -1.60 -0.37", "O -1.05 -0.87 -0.89", "H -1.08 -2.69 1.15", "H -1.17 -3.51 -0.41", "H -2.59 -3.45 0.64", "H -2.71 -0.97 0.34", "H -2.81 -1.81 -1.22", "C 0.32 2.62 2.10", "C -0.35 1.29 2.36", "O -0.88 0.72 1.16", "H 0.68 3.05 3.03", "H 1.17 2.50 1.42", "H -0.38 3.32 1.64", "H 0.36 0.58 2.81", "H -1.19 1.41 3.04", "H 1.64 -3.35 -0.06", "H 1.42 -2.33 -1.49", "H 3.03 -2.94 -1.08", "H 3.04 -1.56 0.99", "H 2.81 -0.54 -0.44", "C -0.66 2.84 -1.72", "C 0.16 1.64 -2.16", "O 0.77 0.98 -1.04", "H -0.03 3.55 -1.17", "H -1.08 3.34 -2.59", "H -1.48 2.53 -1.07", "H -0.47 0.92 -2.70", "H 0.97 1.95 -2.81"]}, "run_times": ["the ground state of a molecule in VASP, in PBEsol and then RPBE and then r²SCAN and then HSE06 (33 atoms): 353 s on 16 vCPUs (AMD EPYC).", "a core hole of a molecule in VASP, in PBEsol and then RPBE and then r²SCAN and then HSE06, 4 runs (33 atoms): 299 to 416 s each on 16 vCPUs (AMD EPYC, Intel Xeon)."]}